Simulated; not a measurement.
{"formula": "Cs2Pd2NpTe4", "space_group": "C2/m", "property": "orbital make-up of the electronic states", "method": {"name": "r²SCAN+rVV10, with Löwdin's projections of the states", "program": "our DFT code", "known_error": "In our tests on 61 crystals, our DFT code and VASP agreed within 0.05 eV on a centre and 1 point on a share nine times in ten, but another choice of orbitals often changes a share by 10 to 60% of itself, and typically moves a centre by 0.1 eV, or by 0.3 for an early metal's d and 0.7 for a metal's p."}, "notes": ["Our DFT code projects the states on free atoms' orbitals, made orthogonal by Löwdin's method, and our own script averages over energy, so counts and shares are approximate.", "A shell's centre is the mean energy of the middle 80% of its filled states, over all its element's atoms, and its marks are the means around their 10% and 90% points. Its count includes its share of the bonds, so a formally empty shell has one too.", "Energies are from the Fermi level, and states are counted down to −12 eV, or −17 for Cs 5p, Np 6d, Te 5s and Te 5p. A shell may have gaps between its marks, so its centre is a mean and needn't be a level. Weight in a distant band can pull a mark far out, and the centre too.", "In reality the 5f states of Np are much changed by spin–orbit coupling and by correlation, which are left out, so their figures are only a rough guide.", "Densities of states are of both spins, and are converged to about 5%, except beside narrow peaks and in dips. Those at the Fermi level are averaged over about 0.1 eV, so beside a steep edge they take in its tail.", "The empty d shell of Cs isn't projected on, though those of Ca, Sr and Ba are. So the other atoms' figures take in part of that weight, and can read up to about a fifth higher than they would beside one of those three.", "The rest of the states lies in shells that aren't named, such as most elements' outer s, or in no orbital, as between the atoms. Most metals' empty p shells aren't projected on, so their neighbours' counts and shares take in part of that weight.", "The d shell of Np is wide enough to take in part of the neighbours' states, so its weight in the filled states and at the Fermi level can be too high.", "These states are calculated without spin–orbit coupling, which would split Cs 5p and Te 5p.", "The remaining notes are on the crystal's structure and ground state.", "A partly filled 5f shell has several states in r²SCAN, and a calculation can end in one that is up to 0.1 eV per atom above the lowest, with another gap and another ranking of the magnetic orders. In our tests, r²SCAN's volumes for metals with moments on uranium, plutonium or americium ran from 6% too small to 15% too large.", "The ground state's moments on neptunium are the spins alone, without the orbital moments that spin–orbit coupling brings. The real moments on neptunium, and their order, may be quite different, and in many such metals they vanish.", "Spin–orbit coupling, which is left out, splits the 5f bands of neptunium, and DFT can miss strong correlation in them, so the real states at the Fermi level may be quite different.", "r²SCAN+rVV10 can give a metal moments that are too large, or that the real one lacks, and can choose the wrong order."], "caution": "The crystal's structure or ground state is in some doubt; see the notes after the results.", "values": {"filled_shells": {"Cs 5p": {"electrons_per_atom": 6.0, "centre_eV": -9.14, "lower_mark_eV": -9.5, "upper_mark_eV": -9.0}, "Pd 4d": {"electrons_per_atom": 9.3, "centre_eV": -2.65, "lower_mark_eV": -4.3, "upper_mark_eV": -0.8}, "Np 6d": {"electrons_per_atom": 2.4, "centre_eV": null, "lower_mark_eV": null, "upper_mark_eV": -0.8}, "Np 5f": {"electrons_per_atom": 4.1, "centre_eV": -0.86, "lower_mark_eV": -1.6, "upper_mark_eV": -0.4}, "Te 5s": {"electrons_per_atom": 1.7, "centre_eV": -11.06, "lower_mark_eV": -11.8, "upper_mark_eV": -8.2}, "Te 5p": {"electrons_per_atom": 4.5, "centre_eV": -2.53, "lower_mark_eV": -4.4, "upper_mark_eV": -0.5}}, "states_at_the_fermi_level_per_eV_per_atom": 0.55, "mean_states_per_eV_per_atom_in_ranges_from_the_fermi_level": {"−1.5 to 0 eV": 0.97, "−0.3 to 0 eV": 0.73, "0 to 0.3 eV": 0.52, "0 to 1.5 eV": 0.42}, "shares_at_the_fermi_level_percent": {"Te 5p": 46, "Pd 4d": 28, "Np 5f": 16, "Np 6d": 3, "Te 5s": 1, "the rest": 6}, "states_at_the_fermi_level_per_eV_per_atom_of_its_element": {"Pd 4d": 0.68, "Np 6d": 0.14, "Np 5f": 0.77, "Te 5s": 0.016, "Te 5p": 0.56}}, "structure": {"cell": {"a": 16.031, "b": 4.395, "c": 8.959, "beta": 107.52}, "sites": [["Cs", "4i", 0.1348, 0, 0.5602], ["Pd", "4i", 0.3157, 0, 0.0071], ["Np", "2a", 0, 0, 0], ["Te", "4i", 0.1981, 0, 0.1639], ["Te", "4i", 0.482, 0, 0.2303]], "relaxed_in": "r²SCAN+rVV10", "starting_structure": "a calculated one from the Alexandria database"}, "ground_state": {"method": "r²SCAN+rVV10", "program": "our DFT code", "energy_above_hull_meV_per_atom": 76, "magnetic_order": "ferromagnetic", "kind_of_order_is_decided_in_this_method": false}, "notes_on_the_results": {"notes": ["Part of Np 6d lies far down, among the s bands, which pull its lower mark down to −10.4 eV, and can pull its centre too, which comes out at −3.19 eV, so neither is given as a value.", "Within 1.5 eV of the Fermi level the density of states, per eV and atom and averaged over about 0.1 eV, is highest (1.63) at −0.90 eV. It stays above half of that from −1.28 to −0.23 eV. Within 1.5 eV of the Fermi level it is lowest (0.018) at +1.05 eV.", "The remaining notes are on the crystal's structure and ground state.", "The magnetic order is undecided, since an order that lay near or below parallel spins in rougher runs has no final run on this structure."]}, "run_times": {"this_property": ["Our DFT code, r²SCAN+rVV10 single point with density of states (18 atoms, 100 k-points, 648-point k-mesh for the density of states, spin-polarised): 5.9 min on 16 vCPUs (AMD EPYC)."]}}